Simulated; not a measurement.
{"formula": "BiInWO6", "space_group": "P-31c", "property": "orbital make-up of the electronic states", "method": {"name": "r²SCAN, with Löwdin's projections of the states", "program": "our DFT code", "known_error": "In our tests on 61 crystals, our DFT code and VASP agreed within 0.05 eV on a centre and 1 point on a share nine times in ten, but another choice of orbitals often changes a share by 10 to 60% of itself, and typically moves a centre by 0.1 eV, or by 0.3 for an early metal's d and 0.7 for a metal's p."}, "notes": ["Our DFT code projects the states on free atoms' orbitals, made orthogonal by Löwdin's method, and our own script averages over energy, so counts and shares are approximate.", "A shell's centre is the mean energy of the middle 80% of its filled states, over all its element's atoms, and its marks are the means around their 10% and 90% points. Its count includes its share of the bonds, so a formally empty shell has one too.", "What a shell has below the lowest energy that is counted, as in the 2s bands of N, O and F, is left out, so its count can be short.", "Energies are from the valence-band top, and states are counted down to −12 eV, or −17 for Bi 6s and In 5s. A shell may have gaps between its marks, so its centre is a mean and needn't be a level. Weight in a distant band can pull a mark far out, and the centre too.", "The shares of the highest filled and the lowest empty state are means over any states that are degenerate with them. Those within 0.3 eV can differ, since a flatter band nearby can outweigh that state.", "The rest of the states lies in shells that aren't named, such as most elements' outer s, or in no orbital, as between the atoms. Most metals' empty p shells aren't projected on, so their neighbours' counts and shares take in part of that weight.", "These states are calculated without spin–orbit coupling, which would split Bi 6p, In 5p and W 5d.", "The remaining notes are on the crystal's structure and ground state.", "The gap in r²SCAN is typically 20 to 30% too narrow, by our tests.", "With spin–orbit coupling a gap in r²SCAN is usually too narrow, so it needn't be nearer the real one than the gap without."], "values": {"filled_shells": {"Bi 6s": {"electrons_per_atom": 1.8, "centre_eV": -8.6, "lower_mark_eV": -10.0, "upper_mark_eV": -1.1}, "Bi 6p": {"electrons_per_atom": 1.1, "centre_eV": -4.43, "lower_mark_eV": -6.1, "upper_mark_eV": -2.4}, "In 5s": {"electrons_per_atom": 0.5, "centre_eV": -5.71, "lower_mark_eV": -6.6, "upper_mark_eV": -3.0}, "In 5p": {"electrons_per_atom": 0.7, "centre_eV": -4.21, "lower_mark_eV": -6.0, "upper_mark_eV": -2.1}, "W 5d": {"electrons_per_atom": 3.0, "centre_eV": -5.06, "lower_mark_eV": -6.3, "upper_mark_eV": -2.9}, "O 2p": {"electrons_per_atom": 4.9, "centre_eV": -3.15, "lower_mark_eV": -5.8, "upper_mark_eV": -1.3}}, "shares_within_0.3_eV_of_the_valence_band_top_percent": {"O 2p": 77, "Bi 6s": 17, "In 5p": 1, "W 5d": 1, "Bi 6p": 1, "the rest": 3}, "shares_within_0.3_eV_of_the_conduction_band_bottom_percent": {"W 5d": 59, "Bi 6p": 17, "O 2p": 13, "In 5s": 7, "In 5p": 1, "the rest": 4}, "shares_of_the_highest_filled_state_percent": {"O 2p": 79, "Bi 6s": 17, "In 5p": 1, "the rest": 3}, "shares_of_the_lowest_empty_state_percent": {"W 5d": 61, "Bi 6p": 19, "O 2p": 8, "In 5s": 7, "In 5p": 1, "the rest": 3}}, "structure": {"cell": {"a": 5.405, "c": 9.709}, "sites": [["Bi", "2b", 0, 0, 0], ["In", "2c", "1/3", "2/3", 0.25], ["W", "2d", "2/3", "1/3", 0.25], ["O", "12i", 0.0318, 0.3796, 0.6382]], "relaxed_in": "r²SCAN", "starting_structure": "a calculated one from the Alexandria database"}, "ground_state": {"method": "r²SCAN", "program": "our DFT code", "energy_above_hull_meV_per_atom": 86, "magnetic_order": "none"}, "run_times": {"this_property": ["Our DFT code, r²SCAN single point with density of states (18 atoms, 108 k-points, 864-point k-mesh for the density of states): 16 s on 16 vCPUs (AMD EPYC)."]}}